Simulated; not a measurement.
{"formula": "Rb2Co2PtS4", "space_group": "Fmmm", "property": "electric field gradients and quadrupole couplings", "method": {"name": "r²SCAN", "program": "dft", "known_error": "In our tests on 74 crystals, none a known magnet or with a U, 83 quadrupole couplings lay typically 10% from the measured ones, but small ones can be far off, and in four salts with nearly degenerate d orbitals Fe's Mössbauer splittings were mostly 1.6 to 3 times too large."}, "notes": ["The gradients are for atoms at rest. Vzz is the tensor's principal value of largest size. A coupling is the size of eQVzz/h, for the isotope's tabulated quadrupole moment Q (Stone, IAEA, INDC(NDS)-0833, 2021).", "Spin–orbit coupling is left out, which can move the gradients at and beside Pt. In our tests it moved some heavy elements' by next to nothing, and Bi's in Bi₂Se₃ by over half.", "The gradients are those of the magnetic state, whose order, uneven filling of the orbitals or slight distortion can give a site a gradient or an asymmetry that the structure's symmetry forbids. Where it makes a site's atoms differ, the largest is given. An NQR line leaves out the hyperfine field of that order, which would split it.", "The remaining notes are on the crystal's structure and ground state.", "r²SCAN's large moments can open a gap in a chalcogenide or pnictide of Fe, Co or Ni that is really a metal, as FeSe is, though a real gap may also be over twice as wide.", "r²SCAN can choose the wrong magnetic order, or give one to a crystal that really has none."], "caution": "Some of these results are doubtful; see the notes after them.", "structure": {"cell": {"a": 5.932, "b": 10.254, "c": 13.794}, "sites": [["Rb", "8i", 0, 0, 0.3384], ["Co", "8e", 0.25, 0.25, 0], ["Pt", "4a", 0, 0, 0], ["S", "16m", 0, 0.1758, 0.1087]], "relaxed_in": "r²SCAN", "starting_structure": "a calculated one from the Open Quantum Materials Database"}, "values": {"sites": {"Rb": {"Vzz_1e21_V_per_m2": -3.02, "asymmetry": 0.06, "isotope": "87Rb", "quadrupole_coupling_size_MHz": 9.76, "highest_NQR_line_MHz": 4.88}, "Co": {"Vzz_1e21_V_per_m2": 11.3, "asymmetry": 0.42, "Vzz_axis": "at 51° to its shortest bond (to S)", "isotope": "59Co", "quadrupole_coupling_size_MHz": 114, "highest_NQR_line_MHz": 24.1}, "Pt": {"Vzz_1e21_V_per_m2": null}, "S": {"Vzz_1e21_V_per_m2": 5.8, "asymmetry": 0.62, "isotope": "33S", "quadrupole_coupling_size_MHz": 9.74, "highest_NQR_line_MHz": 5.17}}}, "ground_state": {"method": "r²SCAN", "program": "dft", "energy_above_hull_meV_per_atom": 46, "magnetic_order": "antiferromagnetic"}, "notes_on_the_results": {"notes": ["In 10²¹ V/m², Vzz comes out as −12.7 (asymmetry 0.88) at Pt. That isn't given as a value, since it's what is left of large parts that cancel, on which our codes have disagreed.", "By Löwdin's projections, Co's d orbitals hold 7.78 electrons, and dxy + dx²−y² − (dxz + dyz)/2 − dz² is +0.46, with z along the axis of Vzz. These counts move charge from anions to cations, so they compare only between sites with like neighbours, and to about 0.03 electron. A positive imbalance makes Vzz more positive, but uneven p orbitals, which aren't counted, often outweigh it.", "Where the asymmetry is near 1, Vzz's sign and axis say little.", "The remaining notes are on the crystal's structure and ground state.", "Against the structure on which the magnetic orders were first compared, the lowest one's relaxation strains the crystal by up to 2.3%."]}, "run_times": {"this_property": ["r²SCAN single point with electric field gradients (18 atoms, 120 k-points, spin-polarised): 52 s on 16 vCPUs (Intel Xeon).", "r²SCAN single point (18 atoms, 120 k-points, spin-polarised): 61 s on 16 vCPUs (Intel Xeon).", "Together these used 30 vCPU-minutes."]}}